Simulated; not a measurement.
{"formula": "BiNbO4", "space_group": "Pnna", "property": "surface energy and band edges", "of": {"face": "(0 1 0)", "termination": "half a plane of Bi, with O at 1.16 Å beneath it as cut"}, "method": {"name": "r²SCAN on a slab, with HSE06 for the band edges that are marked so", "program": "dft", "known_error": "In our tests on ten faces, ionisation energies were on average 0.4 eV off in HSE06 and 0.8 in r²SCAN, and up to 1.1 and 1.7 too low (MgO), and seven faces' affinities 0.3 and 0.4 eV off on average, and up to 0.9 and 1.2; the surface energy is untested."}, "notes": ["The band edges are the crystal's own, and leave out the face's states in the gap.", "The cut leaves half of one plane on each side, and a face that ends in a whole plane can have very different values.", "The slab is bare and stoichiometric. A learned potential (PET-OMat) chose its cut and starting positions, from which r²SCAN relaxed it, with its middle held. A reconstruction may have been missed.", "The remaining notes are on the crystal's structure and ground state.", "With spin–orbit coupling a gap in r²SCAN is usually too narrow, so it needn't be nearer the real one than the gap without."], "values": {"surface_energy_J_per_m2": 0.69, "ionisation_energy_eV": 5.34, "electron_affinity_eV": 1.87, "ionisation_energy_hse06_eV": 5.91, "electron_affinity_hse06_eV": 1.56, "gap_at_face_eV": 3.37, "empty_surface_states_below_conduction_bottom_eV": 0.11, "tensile_surface_stress_averaged_over_directions_N_per_m": -0.4, "outer_atoms_move_out_from_slab_middle_A": {"Bi": -0.69}}, "structure": {"cell": {"a": 5.709, "b": 11.725, "c": 5.017}, "sites": [["Bi", "4c", 0.25, 0, 0.2183], ["Nb", "4d", 0.6514, 0.25, 0.25], ["O", "8e", 0.0826, 0.0985, 0.914], ["O", "8e", 0.1426, 0.6943, 0.0041]], "relaxed_in": "r²SCAN", "starting_structure": "a measured one from the Crystallography Open Database", "slab": {"atoms": 48, "thickness_A": 23.5, "surface_cell": {"a": 5.02, "b": 5.71, "gamma": 90.0}}}, "ground_state": {"method": "r²SCAN", "program": "dft", "energy_above_hull_meV_per_atom": 0, "magnetic_order": "none"}, "notes_on_the_results": {"notes": ["The cut breaks 14.0 Bi–O (2.14 to 2.32 Å) bonds per nm², besides 7.0 Bi–O (2.74 Å) contacts, for the two new faces together.", "The values leave out spin–orbit coupling, which takes the crystal's gap from 3.47 to 3.25 eV, and can move both band edges.", "The remaining notes are on the crystal's structure and ground state.", "Without spin–orbit coupling, a wide gap in r²SCAN of an oxide of Bi is typically within about 10% of the measured edge of absorption."]}, "run_times": {"this_property": ["The learned potential PET-OMat, first guess at the structure, which DFT may not use (24 atoms): 9 s on 4 vCPUs (AMD EPYC).", "The learned potential PET-OMat, screening and relaxations of candidate slabs, 3 runs (at most 128 atoms): from 65 s (1 face) to 8.8 min (12 faces) on 16 vCPUs (Intel Xeon), summing to 14 min.", "r²SCAN relaxation in a fixed cell, 6 runs (cell with vacuum): from 33 s (24 atoms, 12 k-points, 6 steps) to 70 min (144 atoms, 6 k-points, 10 steps) on 16 vCPUs, summing to 2.3 h.", "r²SCAN single point, 8 runs (cell with vacuum): from 12 s (24 atoms, 16 k-points) to 6.6 min (144 atoms, 4 k-points) on 16 vCPUs, summing to 15 min.", "r²SCAN single point, 4 runs: from 17 s to 31 s (both of those: 24 atoms, 48 k-points) on 4 vCPUs, summing to 91 s.", "r²SCAN single point with band energies, 3 runs (cell with vacuum): from 47 s (48 atoms, 16 k-points, bands at 38 k-points) to 18 min (144 atoms, 6 k-points, bands at 17 k-points) on 16 vCPUs, summing to 36 min.", "r²SCAN single point with band energies, 2 runs (24 atoms, bands at 1 k-point): 17 s (18 k-points) and 19 s (24 k-points) on 4 vCPUs (AMD EPYC).", "HSE06 single point with band energies (24 atoms, 18 k-points, bands at 4 k-points): 65 s on 16 vCPUs (AMD EPYC).", "HSE06 single point (96 atoms, 2 k-points, cell with vacuum): 45 min on 32 vCPUs (AMD EPYC).", "HSE06 single point, 2 runs (cell with vacuum): 1.9 min (24 atoms, 9 k-points) and 89 min (96 atoms, 3 k-points) on 16 vCPUs (AMD EPYC).", "Together these used 102 vCPU-hours.", "These runs were for 3 cuts of its faces together."]}}